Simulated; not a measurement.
{"property": "energy of a planar fault in a random alloy", "host": "Si", "host_structure": "diamond-cubic", "alloy": "none", "fault": "intrinsic stacking fault on (1 1 1)", "series": ["The intrinsic stacking fault on (1 1 1) in diamond-cubic Si(1−x)Ge(x)", "The intrinsic stacking fault on (1 1 1) in diamond-cubic Si(1−x)Sn(x)"], "definition": "The energy is the excess over the same cell before it slips, for each unit of area. This is a pure end of the alloys' series, in their cell and settings, which are less converged than those of a pure crystal's own record.", "method": "r²SCAN in our DFT code, with plane waves and PAW, in a leaning periodic cell of 144 atoms with no vacuum, and one fault in its 19 Å. Its volume and atoms were relaxed. After each slip the atoms and the cell's height relaxed again. The plane waves faded out smoothly about a cutoff of 300 eV, with Gaussian smearing of 0.02 eV, and energies are taken to zero width. It was relaxed on 2×2×1 k-points, and its energy is on 3×3×2. Our DFT code's search for lower electronic states ran on each final structure, and included magnetic ones. HSE06 and PBEsol repeated it as single points on r²SCAN's structures, at 300 and 300 eV. The structures were scaled by 0.998 for PBEsol, which brings the pure host to that functional's own volume. HSE06 took the coarser mesh, and its energies add r²SCAN's change from that to the finer one. As one of a random few per cent, r²SCAN's single points were repeated in VASP 6.6.1, at 520 eV and from our DFT code's moments, on the coarser mesh and with our DFT code's change to the finer one added. There is no spin–orbit coupling, and no vibration or temperature.", "known_errors": "The changes from the pure host missed their check against six measured alloys, of Cu, Ag, Ni and Ge. All fell, as measured, but five fell too far, and the median error was 91% (19 mJ/m²). In Cu that can take the energy below zero, where the measured ones stay positive. The one semiconductor was GeSi, whose measured change is within its own error. Real alloys needn't be random. Denser k-meshes moved three metallic alloys' energies by about 2 mJ/m² or less, which is up to a third of a small one. Six pure metals in this short cell were within 3 mJ/m² of their own records, which is 16% for Ag. Dilute cells from different seeds can be alike, and then understate the error.", "fault_energy_mJ_per_m2": {"r2SCAN": 54.6, "HSE06": 52.5, "PBEsol": 34.7, "r2SCAN in VASP": 56.4}, "agreement": "The methods agree on the sign. They span 21.7, or 44% of their mean size.", "at_the_fault_r2SCAN": {"on_the_coarser_mesh_mJ_per_m2": 54.8, "expansion_along_the_normal_ang": 0.039, "bonds_across_a_plane": {"Si–Si": {"count": 36.0, "mean_ang": 2.36}}}, "before_the_slip_r2SCAN": {"a_ang": 5.444, "a_over_the_host's": 1.0, "bonds_in_the_cell": {"Si–Si": {"count": 288.0, "mean_ang": 2.358}}, "mean_bader_charges_e": {"Si": 0.0}, "cell_ang": [[11.55, -6.668, 0.0], [0.0, 13.336, 0.0], [0.0, 0.0, 18.86]], "atoms_ang": ["Si 1.925 1.111 0.393", "Si 3.850 4.445 0.393", "Si 5.775 1.111 0.393", "Si 7.700 4.445 0.393", "Si 9.625 1.111 0.393", "Si 0.000 11.114 0.393", "Si 1.925 7.780 0.393", "Si 3.850 -2.223 0.393", "Si 5.775 7.780 0.393", "Si 7.700 -2.223 0.393", "Si 9.625 -5.557 0.393", "Si 0.000 4.445 0.393", "Si 1.925 1.111 2.750", "Si 3.850 4.445 2.750", "Si 5.775 1.111 2.750", "Si 7.700 4.445 2.750", "Si 9.625 1.111 2.750", "Si 0.000 11.114 2.750", "Si 1.925 7.780 2.750", "Si 3.850 -2.223 2.750", "Si 5.775 7.780 2.750", "Si 7.700 -2.223 2.750", "Si 9.625 -5.557 2.750", "Si 0.000 4.445 2.750", "Si 3.850 2.223 3.536", "Si 5.775 5.557 3.536", "Si 7.700 2.223 3.536", "Si 9.625 5.557 3.536", "Si 0.000 8.891 3.536", "Si 1.925 -1.111 3.536", "Si 3.850 8.891 3.536", "Si 5.775 -1.111 3.536", "Si 7.700 -4.445 3.536", "Si 9.625 -1.111 3.536", "Si 0.000 2.223 3.536", "Si 1.925 5.557 3.536", "Si 3.850 2.223 5.894", "Si 5.775 5.557 5.894", "Si 7.700 2.223 5.894", "Si 9.625 5.557 5.894", "Si 0.000 8.891 5.894", "Si 1.925 -1.111 5.894", "Si 3.850 8.891 5.894", "Si 5.775 -1.111 5.894", "Si 7.700 -4.445 5.894", "Si 9.625 -1.111 5.894", "Si 0.000 2.223 5.894", "Si 1.925 5.557 5.894", "Si 0.000 0.000 6.680", "Si 1.925 3.334 6.680", "Si 3.850 0.000 6.680", "Si 5.775 3.334 6.680", "Si 7.700 0.000 6.680", "Si 9.625 3.334 6.680", "Si 0.000 6.668 6.680", "Si 1.925 10.002 6.680", "Si 3.850 6.668 6.680", "Si 5.775 -3.334 6.680", "Si 7.700 6.668 6.680", "Si 9.625 -3.334 6.680", "Si 0.000 0.000 9.037", "Si 1.925 3.334 9.037", "Si 3.850 0.000 9.037", "Si 5.775 3.334 9.037", "Si 7.700 0.000 9.037", "Si 9.625 3.334 9.037", "Si 0.000 6.668 9.037", "Si 1.925 10.002 9.037", "Si 3.850 6.668 9.037", "Si 5.775 -3.334 9.037", "Si 7.700 6.668 9.037", "Si 9.625 -3.334 9.037", "Si 1.925 1.111 9.823", "Si 3.850 4.445 9.823", "Si 5.775 1.111 9.823", "Si 7.700 4.445 9.823", "Si 9.625 1.111 9.823", "Si 0.000 11.114 9.823", "Si 1.925 7.780 9.823", "Si 3.850 -2.223 9.823", "Si 5.775 7.780 9.823", "Si 7.700 -2.223 9.823", "Si 9.625 -5.557 9.823", "Si 0.000 4.445 9.823", "Si 1.925 1.111 12.181", "Si 3.850 4.445 12.181", "Si 5.775 1.111 12.181", "Si 7.700 4.445 12.181", "Si 9.625 1.111 12.181", "Si 0.000 11.114 12.181", "Si 1.925 7.780 12.181", "Si 3.850 -2.223 12.181", "Si 5.775 7.780 12.181", "Si 7.700 -2.223 12.181", "Si 9.625 -5.557 12.181", "Si 0.000 4.445 12.181", "Si 3.850 2.223 12.967", "Si 5.775 5.557 12.967", "Si 7.700 2.223 12.967", "Si 9.625 5.557 12.967", "Si 0.000 8.891 12.967", "Si 1.925 -1.111 12.967", "Si 3.850 8.891 12.967", "Si 5.775 -1.111 12.967", "Si 7.700 -4.445 12.967", "Si 9.625 -1.111 12.967", "Si 0.000 2.223 12.967", "Si 1.925 5.557 12.967", "Si 3.850 2.223 15.324", "Si 5.775 5.557 15.324", "Si 7.700 2.223 15.324", "Si 9.625 5.557 15.324", "Si 0.000 8.891 15.324", "Si 1.925 -1.111 15.324", "Si 3.850 8.891 15.324", "Si 5.775 -1.111 15.324", "Si 7.700 -4.445 15.324", "Si 9.625 -1.111 15.324", "Si 0.000 2.223 15.324", "Si 1.925 5.557 15.324", "Si 0.000 0.000 16.110", "Si 1.925 3.334 16.110", "Si 3.850 0.000 16.110", "Si 5.775 3.334 16.110", "Si 7.700 0.000 16.110", "Si 9.625 3.334 16.110", "Si 0.000 6.668 16.110", "Si 1.925 10.002 16.110", "Si 3.850 6.668 16.110", "Si 5.775 -3.334 16.110", "Si 7.700 6.668 16.110", "Si 9.625 -3.334 16.110", "Si 0.000 0.000 18.467", "Si 1.925 3.334 18.467", "Si 3.850 0.000 18.467", "Si 5.775 3.334 18.467", "Si 7.700 0.000 18.467", "Si 9.625 3.334 18.467", "Si 0.000 6.668 18.467", "Si 1.925 10.002 18.467", "Si 3.850 6.668 18.467", "Si 5.775 -3.334 18.467", "Si 7.700 6.668 18.467", "Si 9.625 -3.334 18.467"]}, "run_times": ["r²SCAN relaxation of the perfect crystal, in our DFT code (2 atoms): 6 s on 8 vCPUs (AMD EPYC).", "r²SCAN relaxation and single point of the perfect alloy, in our DFT code (144 atoms): 73 s on 16 vCPUs (AMD EPYC).", "r²SCAN relaxation and single point of the alloy, slipped on one plane, in our DFT code (144 atoms): 98 s on 16 vCPUs (AMD EPYC).", "HSE06 single points on r²SCAN's structures, in our DFT code (144 atoms): 22 s on one H200.", "PBEsol search for the perfect crystal's volume, in our DFT code (2 atoms): 4 s on 8 vCPUs (AMD EPYC).", "PBEsol single points on r²SCAN's structures, in our DFT code, 2 runs (144 atoms): 32 to 40 s each on 16 vCPUs (AMD EPYC)."]}